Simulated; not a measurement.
{"formula": "Sr2ScHO3", "space_group": "P4/nmm", "property": "refractive index and optical absorption", "method": {"name": "r²SCAN by independent particles, moved to HSE06's gap, without excitons, local fields, phonons or spin–orbit coupling", "program": "dft", "known_error": "In our tests on 54 crystals with direct gaps over 1.2 eV, it missed the refractive index measured below the gap by 3% on average, while Abbe numbers were about a quarter too high, and absorption near the edge was often only half the measured."}, "notes": ["The remaining notes are on the crystal's structure and ground state.", "The gap in r²SCAN is typically 20 to 30% too narrow, by our tests."], "structure": {"origin_choice": 2, "cell": {"a": 4.052, "c": 12.995}, "sites": [["Sr", "2c", 0.25, 0.25, 0.1032], ["Sr", "2c", 0.25, 0.25, 0.3747], ["Sc", "2c", 0.25, 0.25, 0.7651], ["O", "2c", 0.25, 0.25, 0.9184], ["O", "4f", 0.75, 0.25, 0.2585], ["H", "2c", 0.25, 0.25, 0.572]], "relaxed_in": "r²SCAN", "starting_structure": "a guess, made by putting other elements into another crystal's structure, and relaxing or resizing it with learned potentials"}, "values": {"refractive_index_at_long_wavelengths": 1.88, "electronic_permittivity": 3.55, "refractive_index_at_589_nm": 1.92, "refractive_index_at_589_nm_by_polarisation": {"across c": 1.92, "along c": 1.93}, "birefringence_at_long_wavelengths": 0.014, "birefringence_at_589_nm": 0.013, "abbe_number": 32, "onset_of_direct_absorption_at_1_per_μm_eV": 5.16, "onset_above_band_gap_eV": 0.33, "onset_of_direct_absorption_at_10_per_μm_eV": 5.72, "direct_absorption_at_589_nm_per_μm": 0, "efficiency_of_an_ideal_solar_cell_0.5_μm_thick_by_direct_absorption_percent": 0.0}, "ground_state": {"method": "r²SCAN", "program": "dft", "energy_above_hull_meV_per_atom": 0, "magnetic_order": "none"}, "notes_on_the_results": {"notes": ["Every transition is moved up by 0.87 eV, which makes the least direct gap 5.16 eV, as in HSE06. The band gap in HSE06 is 4.84 eV, and without phonons nothing is absorbed between the two.", "The transition across r²SCAN's least direct gap, at M, is weak: its Kane energy 2|p|²/m is 0.32 eV, as a mean over polarisations (0.49 across c and 0.00 along c). Several states lie at each end, and the Kane energy is summed over those at one end. The first transition at that point whose mean Kane energy is 1 eV or more lies 0.74 eV higher.", "Some polarisation reaches 1 per μm at 5.16 eV, and at 5.51 eV all of them do, a spread of 0.35 eV. By axis, it is first reached at 5.16 eV across c and 5.51 eV along c. In between, the strongest absorption falls back to 0.99 per μm, at 5.47 eV.", "Up to 12 eV, the mean ε₂, smoothed by 0.1 eV, has peaks of 4.0 at 6.1 eV, 5.7 at 7.1 eV, 5.1 at 8.1 eV and 4.1 at 10.2 eV.", "The onsets share the error of HSE06's gap. In our tests on crystals other than halides to which it gave 4 to 6 eV, HSE06 missed 14 measured band gaps by 0.4 eV on average, nearly always too narrow, and 28 edges of absorption by as much, either way."]}, "run_times": {"this_property": ["HSE06 single point with band energies (14 atoms, 36 k-points, bands at 3 k-points): 12 s on 16 vCPUs (Intel Xeon).", "r²SCAN single point with independent-particle optics (14 atoms, 100 k-points, 50-point k-mesh for the optics, 125 bands, k·p interpolation between the k-points): 48 s on 4 vCPUs (Intel Xeon).", "r²SCAN single point with independent-particle optics (14 atoms, 100 k-points, 1 k-point for the optics, 56 empty bands): 17 s on 4 vCPUs (Intel Xeon).", "Together these used 7.5 vCPU-minutes."]}}